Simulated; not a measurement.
{"formula": "K2Ba(SO4)2", "space_group": "R-3m", "property": "band gap", "method": {"name": "HSE06, without phonons or spin–orbit coupling, but for the values that name the coupling", "program": "dft"}, "values": {"band_gap_eV": 7.81, "gap_type": "direct", "valence_top_at": "Γ", "conduction_bottom_at": "Γ", "least_direct_gap_eV": 7.81, "band_gap_with_spin_orbit_eV": 7.82}, "structure": {"cell": {"a": 5.531, "c": 21.504}, "sites": [["K", "6c", 0, 0, 0.202], ["Ba", "3a", 0, 0, 0], ["S", "6c", 0, 0, 0.4071], ["O", "6c", 0, 0, 0.3381], ["O", "18h", 0.1461, 0.8539, 0.5698]], "relaxed_in": "r²SCAN", "starting_structure": "a calculated one, made by putting other elements into a structure from the Materials Project or the Crystallography Open Database and relaxing it with the learned potential PET-OMat"}, "ground_state": {"method": "r²SCAN", "program": "dft", "energy_above_hull_meV_per_atom": 0, "band_gap_eV": 6.73, "magnetic_order": "none"}, "notes_on_the_results": {"notes": ["The gap with spin–orbit coupling is HSE06's, plus the 0.01 eV that the coupling adds to the gap in r²SCAN on this structure."], "on_the_method": {"known_error": "In our tests on 19 crystals other than halides to which it gave over 6 eV, HSE06 missed the measured gap, mostly an edge of absorption, by 0.65 eV on average, and was usually too narrow."}}, "run_times": {"this_property": ["HSE06 single point with band energies (13 atoms, 36 k-points, bands at 3 k-points): 14 s on 16 vCPUs (AMD EPYC).", "r²SCAN+SOC single point with band energies (13 atoms, 4×4×4 k-mesh, with a search for the band edges over many further k-points): 9 s on 16 vCPUs (AMD EPYC).", "Together these used 6.1 vCPU-minutes.", "Of these, the runs added for a study of the band edges with spin–orbit coupling (methods run: r²SCAN+SOC) used 2.4 vCPU-minutes.", "A calculation may also rest on runs that weren't added for it."]}}